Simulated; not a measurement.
{"series": "Responses to fields and strains: AlN with 8 Mg on cation sites and 8 X on cation sites, in a cell of 48 formula units, as a film at -3% strain", "what_changes": "the element X", "about": "These values are gathered from the members' own records, and the series may have further members that aren't given here. A pair of members is compared in the methods that have both. The methods disagree on it if two put it in opposite orders, each by more than any stated margin, and it's otherwise too close to tell if one is within that margin. Signs are counted likewise. A percentage is null where the mean size is within the margin. Agreement between methods doesn't show that they're right.", "quantities": [{"quantity": "the wurtzite phase's static permittivity along c", "methods_and_checks": ["DFT, for one domain at 0 K, from structures that the learned potential PET-MAD proposed. Each functional has its own relaxations. Against measurements, the static permittivity of stress-free cells in r²SCAN+rVV10 had errors of −35 to +15% (9 values) in AlN and its alloys."], "members": [{"member": "Ti", "r²SCAN+rVV10": 10.58, "r²SCAN": 10.62, "PBEsol": 11.39, "LDA": 11.15}, {"member": "Zr", "r²SCAN+rVV10": 11.61, "r²SCAN": 11.59, "PBEsol": 12.39, "LDA": 12.26}, {"member": "Hf", "r²SCAN+rVV10": 10.64, "r²SCAN": 10.6, "PBEsol": 11.31, "LDA": 11.18}, {"member": "Si", "r²SCAN+rVV10": 8.94, "r²SCAN": 8.98, "PBEsol": 9.57, "LDA": 9.31}], "agreement": {"margin": 0.05, "all methods": {"on_each_member's_sign": {"agree": 4, "disagree": 0}, "on_each_pair's_order": {"agree": 5, "disagree": 1}}, "r²SCAN against r²SCAN+rVV10": {"on_each_member's_sign": {"agree": 4, "disagree": 0}, "on_each_pair's_order": {"agree": 5, "disagree": 0, "too_close_to_tell": 1}, "mean_difference": 0.005, "mean_absolute_difference_as_percent_of_the_mean_size": 0.3, "mean_absolute_difference_in_changes_between_members_as_percent_of_their_mean_size": 3.7}, "PBEsol against r²SCAN+rVV10": {"on_each_member's_sign": {"agree": 4, "disagree": 0}, "on_each_pair's_order": {"agree": 5, "disagree": 1}, "mean_difference": 0.723, "mean_absolute_difference_as_percent_of_the_mean_size": 6.9, "mean_absolute_difference_in_changes_between_members_as_percent_of_their_mean_size": 8.1}, "LDA against r²SCAN+rVV10": {"on_each_member's_sign": {"agree": 4, "disagree": 0}, "on_each_pair's_order": {"agree": 5, "disagree": 0, "too_close_to_tell": 1}, "mean_difference": 0.533, "mean_absolute_difference_as_percent_of_the_mean_size": 5.1, "mean_absolute_difference_in_changes_between_members_as_percent_of_their_mean_size": 10.8}}}, {"quantity": "the wurtzite phase's e33, in C/m²", "methods_and_checks": ["DFT, for one domain at 0 K, from structures that the learned potential PET-MAD proposed. Each functional has its own relaxations. Against measurements, the constants e of stress-free cells in r²SCAN+rVV10 had errors of −13 to +24% (14 values) in AlN and its alloys."], "members": [{"member": "Ti", "r²SCAN+rVV10": 1.1, "r²SCAN": 1.04, "PBEsol": 1.15, "LDA": 1.24}, {"member": "Zr", "r²SCAN+rVV10": 1.58, "r²SCAN": 1.51, "PBEsol": 1.65, "LDA": 1.75}, {"member": "Hf", "r²SCAN+rVV10": 1.51, "r²SCAN": 1.42, "PBEsol": 1.53, "LDA": 1.66}, {"member": "Si", "r²SCAN+rVV10": 0.93, "r²SCAN": 0.88, "PBEsol": 0.98, "LDA": 1.05}], "agreement": {"margin": 0.015, "all methods": {"on_each_member's_sign": {"agree": 4, "disagree": 0}, "on_each_pair's_order": {"agree": 6, "disagree": 0}}, "r²SCAN against r²SCAN+rVV10": {"on_each_member's_sign": {"agree": 4, "disagree": 0}, "on_each_pair's_order": {"agree": 6, "disagree": 0}, "mean_difference": -0.0675, "mean_absolute_difference_as_percent_of_the_mean_size": 5.3, "mean_absolute_difference_in_changes_between_members_as_percent_of_their_mean_size": 5.5}, "PBEsol against r²SCAN+rVV10": {"on_each_member's_sign": {"agree": 4, "disagree": 0}, "on_each_pair's_order": {"agree": 6, "disagree": 0}, "mean_difference": 0.0475, "mean_absolute_difference_as_percent_of_the_mean_size": 3.7, "mean_absolute_difference_in_changes_between_members_as_percent_of_their_mean_size": 6.4}, "LDA against r²SCAN+rVV10": {"on_each_member's_sign": {"agree": 4, "disagree": 0}, "on_each_pair's_order": {"agree": 6, "disagree": 0}, "mean_difference": 0.145, "mean_absolute_difference_as_percent_of_the_mean_size": 11.3, "mean_absolute_difference_in_changes_between_members_as_percent_of_their_mean_size": 6.8}}}, {"quantity": "the wurtzite phase's d33 with its plane clamped, in pm/V", "methods_and_checks": ["DFT, for one domain at 0 K, from structures that the learned potential PET-MAD proposed. Each functional has its own relaxations. Against measurements, the constants d of stress-free cells in r²SCAN+rVV10 had errors of −22 to +28% (9 values) in AlN and its alloys."], "members": [{"member": "Ti", "r²SCAN+rVV10": 3.15, "r²SCAN": 2.99, "PBEsol": 3.56, "LDA": 3.68}, {"member": "Zr", "r²SCAN+rVV10": 5.09, "r²SCAN": 4.9, "PBEsol": 5.81, "LDA": 5.87}, {"member": "Hf", "r²SCAN+rVV10": 4.86, "r²SCAN": 4.57, "PBEsol": 5.31, "LDA": 5.57}, {"member": "Si", "r²SCAN+rVV10": 2.17, "r²SCAN": 2.07, "PBEsol": 2.46, "LDA": 2.5}], "agreement": {"margin": 0.05, "all methods": {"on_each_member's_sign": {"agree": 4, "disagree": 0}, "on_each_pair's_order": {"agree": 6, "disagree": 0}}, "r²SCAN against r²SCAN+rVV10": {"on_each_member's_sign": {"agree": 4, "disagree": 0}, "on_each_pair's_order": {"agree": 6, "disagree": 0}, "mean_difference": -0.185, "mean_absolute_difference_as_percent_of_the_mean_size": 4.8, "mean_absolute_difference_in_changes_between_members_as_percent_of_their_mean_size": 5.7}, "PBEsol against r²SCAN+rVV10": {"on_each_member's_sign": {"agree": 4, "disagree": 0}, "on_each_pair's_order": {"agree": 6, "disagree": 0}, "mean_difference": 0.467, "mean_absolute_difference_as_percent_of_the_mean_size": 12.2, "mean_absolute_difference_in_changes_between_members_as_percent_of_their_mean_size": 12.7}, "LDA against r²SCAN+rVV10": {"on_each_member's_sign": {"agree": 4, "disagree": 0}, "on_each_pair's_order": {"agree": 6, "disagree": 0}, "mean_difference": 0.588, "mean_absolute_difference_as_percent_of_the_mean_size": 15.4, "mean_absolute_difference_in_changes_between_members_as_percent_of_their_mean_size": 14.6}}}, {"quantity": "the wurtzite phase's thickness coupling kt², in %", "methods_and_checks": ["DFT, for one domain at 0 K, from structures that the learned potential PET-MAD proposed. Each functional has its own relaxations. Against measurements, the coupling of stress-free cells in r²SCAN+rVV10 had errors of −4 to +94% (7 values) in AlN and its alloys."], "members": [{"member": "Ti", "r²SCAN+rVV10": 3.5, "r²SCAN": 3.2, "PBEsol": 3.9, "LDA": 4.4}, {"member": "Zr", "r²SCAN+rVV10": 7.2, "r²SCAN": 6.7, "PBEsol": 8.0, "LDA": 8.6}, {"member": "Hf", "r²SCAN+rVV10": 7.2, "r²SCAN": 6.5, "PBEsol": 7.5, "LDA": 8.5}, {"member": "Si", "r²SCAN+rVV10": 2.5, "r²SCAN": 2.2, "PBEsol": 2.8, "LDA": 3.1}], "agreement": {"margin": 0.15, "all methods": {"on_each_member's_sign": {"agree": 4, "disagree": 0}, "on_each_pair's_order": {"agree": 5, "disagree": 0, "too_close_to_tell": 1}}, "r²SCAN against r²SCAN+rVV10": {"on_each_member's_sign": {"agree": 4, "disagree": 0}, "on_each_pair's_order": {"agree": 5, "disagree": 0, "too_close_to_tell": 1}, "mean_difference": -0.45, "mean_absolute_difference_as_percent_of_the_mean_size": 8.8, "mean_absolute_difference_in_changes_between_members_as_percent_of_their_mean_size": 7.9}, "PBEsol against r²SCAN+rVV10": {"on_each_member's_sign": {"agree": 4, "disagree": 0}, "on_each_pair's_order": {"agree": 5, "disagree": 0, "too_close_to_tell": 1}, "mean_difference": 0.45, "mean_absolute_difference_as_percent_of_the_mean_size": 8.8, "mean_absolute_difference_in_changes_between_members_as_percent_of_their_mean_size": 9.0}, "LDA against r²SCAN+rVV10": {"on_each_member's_sign": {"agree": 4, "disagree": 0}, "on_each_pair's_order": {"agree": 5, "disagree": 0, "too_close_to_tell": 1}, "mean_difference": 1.05, "mean_absolute_difference_as_percent_of_the_mean_size": 20.6, "mean_absolute_difference_in_changes_between_members_as_percent_of_their_mean_size": 15.7}}}, {"quantity": "the wurtzite phase's C33, in GPa", "methods_and_checks": ["DFT, for one domain at 0 K, from structures that the learned potential PET-MAD proposed. Each functional has its own relaxations. Against measurements, the stiffness of stress-free cells in r²SCAN+rVV10 had errors of −16 to +14% (19 values) in AlN and its alloys."], "members": [{"member": "Ti", "r²SCAN+rVV10": 348.0, "r²SCAN": 347.0, "PBEsol": 323.0, "LDA": 336.0}, {"member": "Zr", "r²SCAN+rVV10": 310.0, "r²SCAN": 309.0, "PBEsol": 284.0, "LDA": 298.0}, {"member": "Hf", "r²SCAN+rVV10": 311.0, "r²SCAN": 312.0, "PBEsol": 288.0, "LDA": 299.0}, {"member": "Si", "r²SCAN+rVV10": 429.0, "r²SCAN": 426.0, "PBEsol": 399.0, "LDA": 420.0}], "agreement": {"margin": 1.5, "all methods": {"on_each_member's_sign": {"agree": 4, "disagree": 0}, "on_each_pair's_order": {"agree": 5, "disagree": 0, "too_close_to_tell": 1}}, "r²SCAN against r²SCAN+rVV10": {"on_each_member's_sign": {"agree": 4, "disagree": 0}, "on_each_pair's_order": {"agree": 5, "disagree": 0, "too_close_to_tell": 1}, "mean_difference": -1.0, "mean_absolute_difference_as_percent_of_the_mean_size": 0.4, "mean_absolute_difference_in_changes_between_members_as_percent_of_their_mean_size": 3.0}, "PBEsol against r²SCAN+rVV10": {"on_each_member's_sign": {"agree": 4, "disagree": 0}, "on_each_pair's_order": {"agree": 5, "disagree": 0, "too_close_to_tell": 1}, "mean_difference": -26.0, "mean_absolute_difference_as_percent_of_the_mean_size": 7.4, "mean_absolute_difference_in_changes_between_members_as_percent_of_their_mean_size": 5.6}, "LDA against r²SCAN+rVV10": {"on_each_member's_sign": {"agree": 4, "disagree": 0}, "on_each_pair's_order": {"agree": 5, "disagree": 0, "too_close_to_tell": 1}, "mean_difference": -11.2, "mean_absolute_difference_as_percent_of_the_mean_size": 3.2, "mean_absolute_difference_in_changes_between_members_as_percent_of_their_mean_size": 2.3}}}]}